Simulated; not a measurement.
{"formula": "Sc3Cu2", "space_group": "P4/mmm", "property": "orbital make-up of the electronic states", "method": {"name": "r²SCAN, with Löwdin's projections of the states", "program": "our DFT code", "known_error": "In our tests on 61 crystals, our DFT code and VASP agreed within 0.05 eV on a centre and 1 point on a share nine times in ten, but another choice of orbitals often changes a share by 10 to 60% of itself, and typically moves a centre by 0.1 eV, or by 0.3 for an early metal's d and 0.7 for a metal's p."}, "notes": ["Our DFT code projects the states on free atoms' orbitals, made orthogonal by Löwdin's method, and our own script averages over energy, so counts and shares are approximate.", "A shell's centre is the mean energy of the middle 80% of its filled states, over all its element's atoms, and its marks are the means around their 10% and 90% points. Its count includes its share of the bonds, so a formally empty shell has one too.", "Energies are from the Fermi level, and states are counted down to −12 eV, or −17 for Sc 3d. A shell may have gaps between its marks, so its centre is a mean and needn't be a level. Weight in a distant band can pull a mark far out, and the centre too.", "Densities of states are of both spins, and are converged to about 5%, except beside narrow peaks and in dips. Those at the Fermi level are averaged over about 0.1 eV, so beside a steep edge they take in its tail.", "The rest of the states lies in shells that aren't named, such as most elements' outer s, or in no orbital, as between the atoms. Most metals' empty p shells aren't projected on, so their neighbours' counts and shares take in part of that weight.", "The d shell of Sc is wide enough to take in part of the neighbours' states, so its weight in the filled states and at the Fermi level can be too high.", "The remaining notes are on the crystal's structure and ground state.", "r²SCAN can give a metal moments that are too large, or that the real one lacks, and can choose the wrong order."], "structure": {"cell": {"a": 3.241, "c": 17.744}, "sites": [["Sc", "1a", 0, 0, 0], ["Sc", "1d", 0.5, 0.5, 0.5], ["Sc", "2g", 0, 0, 0.1825], ["Sc", "2g", 0, 0, 0.3644], ["Cu", "2h", 0.5, 0.5, 0.09], ["Cu", "2h", 0.5, 0.5, 0.275]], "relaxed_in": "r²SCAN", "starting_structure": "a calculated one from the Alexandria database"}, "values": {"filled_shells": {"Sc 3d": {"electrons_per_atom": 1.9, "centre_eV": -1.52, "lower_mark_eV": -3.9, "upper_mark_eV": -0.2}, "Cu 3d": {"electrons_per_atom": 9.7, "centre_eV": -3.37, "lower_mark_eV": -3.8, "upper_mark_eV": -2.8}}, "states_at_the_fermi_level_per_eV_per_atom": 0.69, "mean_states_per_eV_per_atom_in_ranges_from_the_fermi_level": {"−1.5 to 0 eV": 0.72, "−0.3 to 0 eV": 0.78, "0 to 0.3 eV": 0.71, "0 to 1.5 eV": 1.01}, "shares_at_the_fermi_level_percent": {"Sc 3d": 68, "Cu 3d": 5, "the rest": 27}, "states_at_the_fermi_level_per_eV_per_atom_of_its_element": {"Sc 3d": 0.78, "Cu 3d": 0.095}}, "ground_state": {"method": "r²SCAN", "program": "our DFT code", "energy_above_hull_meV_per_atom": 33, "magnetic_order": "antiferromagnetic"}, "notes_on_the_results": {"notes": ["Within 1.5 eV of the Fermi level the density of states, per eV and atom and averaged over about 0.1 eV, is highest (1.74) at +0.65 eV. It stays above half of that from +0.28 to +0.93 eV. Within 1.5 eV of the Fermi level it is lowest (0.43) at the lower end of that range."]}, "run_times": {"this_property": ["Our DFT code, r²SCAN single point with density of states, 2 runs (20 atoms, 363 k-points, 1,200-point k-mesh for the density of states, spin-polarised): 78 s to 4.7 min each on 16 vCPUs."]}}